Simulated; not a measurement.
{"material": "amorphous SiO₂/largely crystalline HfO₂ with an oxide layer of 75% Ta and 25% In", "family": "dipole layers between amorphous silica and largely crystalline hafnia", "design": {"dopant": "In", "codopant": "Ta", "share": 75}, "added_cations_1e14_per_cm2": {"In": 1.81, "Ta": 5.44}, "method": "Learned potentials made this structure. NEP89 quenched the two films, and PET-MAD relaxed them, and then, with every mass set to 25 u, melted the middle of the stack at 5000 K, held it at 3200 K for 4.5 ps, cooled it to 1400 K in 9 ps and then to 100 K, and relaxed it. r²SCAN at 500 eV (PAW, Γ point, dipole correction) then relaxed it for up to 12 steps, towards 0.12 eV/Å. Atoms tagged 0 stayed where the potentials put them, and those tagged 2 moved as one body. The undoped stacks' and crystalline oxides' values were calculated beforehand in the DFT code, with the same PAW files. A threshold shift is the vacuum step of a blank, which is the same stack with a layer of HfO₂, less this stack's.", "check_against_measurements": "This method missed its check: for six elements, differences between mean shifts were 0.32 V off, where 0.25 was allowed and predicting no change gives 0.44. That supports a large change's direction, and not its size. The other quantities are unchecked. No measured shift was compared for In.", "limits": "There is no silicon channel, gate metal or fixed charge, and the layer was put at the interface by hand. The potentials have no explicit long-range electrostatics. PET-MAD's energies favour large dipoles more than r²SCAN's do, so it probably exaggerates differences between layers. The slab's free faces can set its gap. The melt's height is fixed by an assumed volume for each oxide, which the added thickness mostly repeats.", "note": "This is one small glass. Its step scatters from glass to glass by 0.6 to 1.2 V, depending on the layer, so only the mean of many is a prediction. A state's shares are as the DFT code divides it among the atoms, and another division would give other shares.", "zero_of_the_shifts": "The blank only adds HfO₂ to HfO₂, which should shift nothing, yet its vacuum step lies 0.26 ± 0.05 V from that of the stack with no layer, for an unknown cause. So the zero of these shifts is unsure by about that much, and those from the blank were mostly more negative than the measured ones. This layer's mean shift is negative from the blank and positive from the stack with no layer, so the calculation doesn't show which way it moves a threshold.", "threshold_shift_of_all_cells_V": {"mean": -0.148, "standard_error": 0.063, "cells": 125, "mean_from_the_stack_with_no_layer": 0.108}, "r2SCAN": {"vacuum_step_hafnia_less_silica_eV": -2.199, "slab_gap_eV": 3.473, "highest_filled_state_shares": {"O": 0.95, "Si": 0.0, "Hf": 0.0, "Ta": 0.04, "In": 0.01}, "lowest_empty_state_shares": {"O": 0.44, "Si": 0.0, "Hf": 0.1, "Ta": 0.32, "In": 0.14}, "threshold_shift_V": 0.581, "largest_force_left_eV_per_angstrom": 0.095, "dopants": {"In": {"effective_coordination_number": 5.55, "oxygen_bond_angstrom": 2.188, "share_of_its_oxygens_on_Si": 0.1, "share_of_its_oxygens_on_Hf": 0.8}, "Ta": {"effective_coordination_number": 4.73, "oxygen_bond_angstrom": 1.919, "share_of_its_oxygens_on_Si": 0.26, "share_of_its_oxygens_on_Hf": 0.48}}, "Si_O_Si_bridges": 43, "oxygens_on_one_Si": 10, "O_O_bonds": 0}, "structure_from_the_learned_potentials": {"cell_angstrom": [10.5, 10.5, 30.0], "elements": "O O O O O O Si Si O Si Si O Si Si O O O Si O O O O O Si O Si O O O O O O Si O O Si Si Si O Si O O O O Si O O O Si O O Si Si Si O Si O O O Si O Si O O O Si O O O Si O O O Hf O Hf O O Hf O O O O O Hf Hf O O O O O O Hf O Hf O O O O Hf O O O O O O Hf Hf Hf Hf O O Hf O O O Hf Hf O O O Hf O O O Hf Hf Hf O Hf O O O Hf Hf O O Hf O O O O O Hf O O O Ta O O Ta O O O O O O Ta In Ta O O Ta O O O O In Ta O", "tags": "01001011010111000000111110000110010111011001010100001110001000111111111121122112221212221211211211112221111212112222212221212222212112111211211111111111111111111111111111", "positions_angstrom": [[6.141, 8.973, 7.572], [0.179, 3.164, 12.243], [9.391, 1.949, 9.331], [10.166, 5.298, 6.526], [0.84, 7.795, 10.201], [6.963, 2.756, 8.684], [8.333, 3.194, 9.475], [3.602, 4.549, 12.78], [1.742, 6.793, 5.754], [4.597, 8.837, 10.744], [8.683, 5.002, 7.132], [8.049, 3.356, 11.056], [6.206, 5.647, 12.614], [4.916, 2.144, 13.706], [5.403, 3.307, 6.726], [3.148, 7.397, 7.93], [1.824, 9.548, 8.255], [3.17, 6.574, 6.526], [3.683, 3.306, 8.704], [4.172, 9.455, 9.321], [6.161, 9.135, 11.188], [8.964, 7.478, 14.904], [8.886, 8.093, 11.224], [3.052, 3.127, 10.198], [4.501, 7.198, 10.539], [0.199, 6.823, 6.276], [8.494, 9.266, 6.848], [4.538, 7.1, 5.797], [6.724, 8.22, 5.276], [3.034, 1.562, 10.67], [3.915, 3.912, 11.318], [7.877, 6.436, 6.91], [0.592, 8.653, 8.842], [1.606, 3.916, 10.265], [10.077, 9.801, 9.325], [9.073, 0.434, 9.851], [10.348, 7.367, 11.414], [7.443, 3.096, 12.54], [7.638, 0.006, 9.086], [7.276, 7.928, 11.211], [1.972, 7.699, 18.306], [3.407, 5.007, 6.777], [8.854, 4.558, 8.705], [10.371, 5.733, 11.44], [5.357, 8.448, 6.215], [6.935, 7.082, 12.574], [4.016, 9.436, 6.557], [3.902, 0.998, 13.213], [8.147, 7.855, 6.066], [7.968, 3.675, 6.446], [6.979, 1.038, 6.738], [7.304, 10.127, 7.559], [2.951, 0.555, 11.986], [5.658, 6.192, 9.93], [9.636, 9.424, 16.707], [4.506, 4.257, 7.693], [0.11, 7.644, 7.678], [5.345, 5.358, 8.606], [6.0, 2.355, 12.475], [3.329, 9.028, 8.005], [9.567, 7.525, 5.298], [6.842, 2.643, 7.074], [6.083, 5.147, 11.077], [7.133, 4.521, 13.33], [3.48, 9.531, 11.691], [8.359, 10.405, 17.058], [4.675, 5.72, 13.164], [2.053, 5.025, 12.686], [6.984, 7.129, 9.808], [0.901, 4.476, 11.64], [0.352, 7.942, 12.855], [1.39, 0.608, 12.438], [10.295, 3.521, 24.722], [7.267, 2.958, 16.007], [1.468, 8.18, 15.425], [10.293, 10.212, 23.196], [5.044, 9.093, 22.909], [6.762, 5.192, 21.08], [4.998, 6.593, 20.557], [5.043, 6.371, 22.71], [5.044, 3.842, 22.9], [6.792, 3.522, 24.719], [3.235, 5.475, 17.488], [8.543, 9.097, 22.904], [5.146, 1.085, 20.625], [6.793, 4.96, 23.19], [10.296, 6.328, 24.662], [10.291, 1.078, 24.673], [6.987, 2.255, 20.763], [1.542, 9.092, 22.905], [10.264, 5.18, 21.087], [3.364, 5.212, 20.945], [1.543, 7.619, 24.293], [3.261, 0.329, 21.033], [3.196, 3.966, 18.949], [8.544, 3.847, 22.908], [7.006, 2.744, 17.932], [1.419, 10.223, 19.004], [5.208, 7.66, 18.607], [6.747, 8.955, 19.158], [5.051, 1.121, 22.712], [8.543, 6.374, 22.707], [3.29, 8.768, 24.724], [6.834, 10.245, 21.016], [3.327, 7.802, 20.56], [1.483, 5.108, 15.586], [6.661, 3.758, 19.517], [1.543, 2.373, 24.298], [8.549, 6.452, 20.487], [5.043, 7.621, 24.296], [1.468, 5.219, 19.147], [2.71, 2.914, 17.21], [10.296, 4.958, 23.19], [3.294, 6.325, 24.666], [1.548, 6.369, 22.708], [10.292, 8.769, 24.721], [3.293, 10.206, 23.195], [8.525, 6.519, 16.603], [6.793, 6.328, 24.665], [6.794, 8.77, 24.722], [8.544, 1.126, 22.713], [1.368, 0.991, 20.534], [1.545, 3.84, 22.904], [9.235, 0.618, 11.47], [3.295, 3.519, 24.721], [3.294, 4.958, 23.191], [8.543, 7.624, 24.292], [5.045, 2.374, 24.295], [3.296, 1.077, 24.665], [8.542, 0.906, 20.621], [1.54, 1.119, 22.715], [6.804, 7.654, 20.713], [5.142, 10.256, 19.171], [6.794, 10.212, 23.197], [10.41, 3.952, 19.359], [10.227, 10.368, 21.13], [5.215, 5.178, 18.963], [8.544, 2.374, 24.299], [5.655, 4.466, 16.334], [0.698, 2.18, 14.723], [6.798, 1.079, 24.673], [10.493, 3.38, 17.416], [5.442, 9.338, 14.329], [1.656, 6.624, 20.564], [1.806, 2.805, 19.831], [8.482, 2.335, 13.532], [6.914, 9.588, 17.005], [10.224, 1.447, 12.99], [8.518, 4.832, 19.186], [3.938, 7.224, 16.016], [5.275, 8.845, 15.969], [9.929, 2.226, 20.184], [8.417, 10.397, 18.781], [9.845, 10.343, 14.096], [4.694, 2.783, 19.699], [3.922, 9.802, 16.785], [5.792, 2.007, 15.038], [5.09, 5.989, 17.09], [3.334, 9.279, 18.716], [1.9, 6.716, 16.594], [10.357, 7.598, 20.277], [8.262, 7.508, 18.59], [1.269, 3.294, 16.09], [8.343, 4.692, 16.102], [8.4, 1.277, 16.3], [0.008, 6.708, 17.136], [6.51, 7.087, 16.318], [10.486, 8.658, 18.466], [10.349, 8.628, 14.529], [3.863, 3.412, 13.9]]}, "structure_after_r2SCAN": {"cell_angstrom": [10.5, 10.5, 30.0], "elements": "O O O O O O Si Si O Si Si O Si Si O O O Si O O O O O Si O Si O O O O O O Si O O Si Si Si O Si O O O O Si O O O Si O O Si Si Si O Si O O O Si O Si O O O Si O O O Si O O O Hf O Hf O O Hf O O O O O Hf Hf O O O O O O Hf O Hf O O O O Hf O O O O O O Hf Hf Hf Hf O O Hf O O O Hf Hf O O O Hf O O O Hf Hf Hf O Hf O O O Hf Hf O O Hf O O O O O Hf O O O Ta O O Ta O O O O O O Ta In Ta O O Ta O O O O In Ta O", "tags": "01001011010111000000111110000110010111011001010100001110001000111111111121122112221212221211211211112221111212112222212221212222212112111211211111111111111111111111111111", "positions_angstrom": [[6.141, 8.973, 7.572], [0.119, 3.042, 12.244], [9.391, 1.949, 9.331], [10.166, 5.298, 6.526], [0.829, 7.751, 10.174], [6.963, 2.756, 8.684], [8.331, 3.191, 9.47], [3.581, 4.449, 12.772], [1.742, 6.793, 5.754], [4.608, 8.799, 10.727], [8.683, 5.002, 7.132], [8.041, 3.31, 11.057], [6.169, 5.567, 12.586], [4.884, 2.018, 13.633], [5.403, 3.307, 6.726], [3.148, 7.397, 7.93], [1.824, 9.548, 8.255], [3.17, 6.574, 6.526], [3.683, 3.306, 8.704], [4.172, 9.455, 9.321], [6.172, 9.082, 11.187], [8.993, 7.17, 14.678], [8.905, 7.999, 11.271], [3.043, 3.063, 10.174], [4.502, 7.167, 10.52], [0.199, 6.823, 6.276], [8.494, 9.266, 6.848], [4.538, 7.1, 5.797], [6.724, 8.22, 5.276], [3.034, 1.485, 10.598], [3.901, 3.823, 11.315], [7.877, 6.436, 6.91], [0.592, 8.653, 8.842], [1.585, 3.812, 10.274], [10.077, 9.801, 9.325], [9.059, 0.428, 9.817], [10.37, 7.258, 11.382], [7.408, 3.004, 12.514], [7.638, 0.006, 9.086], [7.288, 7.869, 11.227], [1.948, 7.226, 18.261], [3.407, 5.007, 6.777], [8.854, 4.558, 8.705], [10.37, 5.623, 11.401], [5.357, 8.448, 6.215], [6.904, 6.998, 12.563], [4.016, 9.436, 6.557], [3.8, 0.938, 13.148], [8.147, 7.855, 6.066], [7.968, 3.675, 6.446], [6.979, 1.038, 6.738], [7.304, 10.127, 7.559], [2.906, 0.472, 11.892], [5.664, 6.169, 9.928], [9.581, 9.036, 16.534], [4.506, 4.257, 7.693], [0.11, 7.644, 7.678], [5.345, 5.358, 8.606], [5.972, 2.249, 12.414], [3.329, 9.028, 8.005], [9.567, 7.525, 5.298], [6.842, 2.643, 7.074], [6.057, 5.086, 11.048], [7.065, 4.418, 13.306], [3.454, 9.454, 11.658], [8.294, 10.013, 16.879], [4.636, 5.642, 13.134], [2.016, 4.871, 12.708], [7.004, 7.081, 9.819], [0.866, 4.348, 11.645], [0.456, 7.778, 12.81], [1.323, 0.505, 12.278], [10.261, 3.012, 24.536], [7.347, 2.62, 15.787], [1.46, 7.879, 15.404], [10.259, 9.702, 23.01], [5.01, 8.584, 22.723], [6.722, 4.699, 20.911], [4.984, 6.111, 20.397], [5.009, 5.862, 22.524], [5.01, 3.332, 22.714], [6.758, 3.012, 24.533], [3.225, 5.076, 17.338], [8.509, 8.587, 22.717], [5.126, 0.629, 20.439], [6.76, 4.45, 23.004], [10.262, 5.818, 24.475], [10.257, 0.568, 24.487], [6.96, 1.778, 20.55], [1.509, 8.582, 22.718], [10.258, 4.705, 20.916], [3.325, 4.724, 20.751], [1.509, 7.11, 24.107], [3.23, -0.163, 20.831], [3.18, 3.523, 18.774], [8.51, 3.337, 22.721], [7.11, 2.363, 17.727], [1.362, 9.783, 18.816], [5.191, 7.208, 18.457], [6.735, 8.502, 19.005], [5.017, 0.611, 22.526], [8.51, 5.864, 22.521], [3.257, 8.258, 24.537], [6.825, 9.763, 20.84], [3.323, 7.321, 20.442], [1.387, 4.761, 15.51], [6.633, 3.296, 19.308], [1.51, 1.863, 24.112], [8.523, 5.98, 20.319], [5.009, 7.111, 24.11], [1.42, 4.748, 18.936], [2.696, 2.511, 17.042], [10.262, 4.448, 23.004], [3.26, 5.815, 24.479], [1.514, 5.859, 22.521], [10.258, 8.259, 24.534], [3.26, 9.696, 23.009], [8.504, 6.209, 16.355], [6.759, 5.818, 24.478], [6.76, 8.26, 24.536], [8.511, 0.617, 22.526], [1.328, 0.533, 20.358], [1.512, 3.33, 22.717], [9.128, 0.559, 11.441], [3.261, 3.009, 24.534], [3.261, 4.448, 23.004], [8.509, 7.114, 24.106], [5.011, 1.864, 24.108], [3.262, 0.567, 24.478], [8.519, 0.449, 20.443], [1.506, 0.61, 22.529], [6.78, 7.177, 20.549], [5.132, 9.797, 19.009], [6.76, 9.702, 23.011], [10.377, 3.475, 19.208], [10.192, 9.879, 20.943], [5.198, 4.729, 18.797], [8.51, 1.864, 24.113], [5.742, 4.129, 16.212], [0.67, 1.85, 14.62], [6.764, 0.57, 24.486], [10.426, 2.891, 17.279], [5.306, 9.057, 14.195], [1.63, 6.15, 20.362], [1.795, 2.342, 19.652], [8.41, 2.232, 13.559], [6.859, 9.19, 16.841], [10.179, 1.272, 12.922], [8.499, 4.377, 19.055], [3.889, 6.836, 15.869], [5.198, 8.477, 15.807], [9.934, 1.764, 20.091], [8.384, 9.981, 18.596], [9.853, 10.097, 13.962], [4.677, 2.309, 19.486], [3.855, 9.394, 16.684], [5.758, 1.75, 14.942], [5.075, 5.616, 16.946], [3.298, 8.83, 18.613], [1.867, 6.345, 16.488], [10.317, 7.12, 20.124], [8.236, 7.09, 18.421], [1.23, 2.933, 15.987], [8.42, 4.375, 15.928], [8.361, 0.863, 16.089], [-0.041, 6.392, 17.022], [6.462, 6.74, 16.121], [10.426, 8.231, 18.326], [10.362, 8.397, 14.48], [3.892, 3.323, 13.896]]}, "run_times": ["melt and quench of 2 cells with the learned potential PET-MAD, 64 runs (170 atoms): 2,376 to 5,275 s each on 4 vCPUs (AMD EPYC, Intel Xeon).", "r²SCAN relaxation, 128 runs (170 atoms): 103 to 959 s each on 16 vCPUs (AMD EPYC, Intel Xeon).", "HSE06 single point, 4 runs (170 atoms): 453 to 756 s each on 16 vCPUs (AMD EPYC, Intel Xeon)."]}